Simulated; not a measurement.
{"formula": "MnRh5Pt6", "space_group": "Immm", "property": "electric field gradients and quadrupole couplings", "method": {"name": "r²SCAN", "program": "dft", "known_error": "These runs use the DFT code's usual PAW data, as the ground state did."}, "notes": ["The gradients are for atoms at rest. Vzz is the tensor's principal value of largest size. A coupling is the size of eQVzz/h, for the isotope's tabulated quadrupole moment Q (Stone, IAEA, INDC(NDS)-0833, 2021). A site's number counts its element's sites in the structure's order.", "Spin–orbit coupling is left out, which can move the gradients at and beside Pt. In our tests it moved some heavy elements' by next to nothing, and Bi's in Bi₂Se₃ by over half.", "The gradients are those of the magnetic state, whose order, uneven filling of the orbitals or slight distortion can give a site a gradient or an asymmetry that the structure's symmetry forbids. Where it makes a site's atoms differ, the largest is given. An NQR line leaves out the hyperfine field of that order, which would split it.", "The remaining notes are on the crystal's structure and ground state.", "The magnetic orders were compared without spin–orbit coupling, which is strong on Rh, and can change which is lowest.", "r²SCAN can give a metal moments that are too large, or that the real one lacks, and can choose the wrong order."], "caution": "Some of these results are doubtful; see the notes after them.", "structure": {"cell": {"a": 3.87, "b": 7.773, "c": 11.604}, "sites": [["Mn", "2a", 0, 0, 0], ["Rh", "2d", 0.5, 0, 0.5], ["Rh", "4i", 0, 0, 0.3362], ["Rh", "4j", 0.5, 0, 0.1659], ["Pt", "4h", 0, 0.2527, 0.5], ["Pt", "8l", 0, 0.2475, 0.1669]], "relaxed_in": "r²SCAN", "starting_structure": "a calculated one from the Alexandria database"}, "values": {"sites": {"Mn": {"Vzz_1e21_V_per_m2": -0.14, "asymmetry": 0.43, "isotope": "55Mn", "quadrupole_coupling_size_MHz": 1.12, "highest_NQR_line_MHz": 0.326}, "Rh1": {"Vzz_1e21_V_per_m2": 0.59, "asymmetry": 0.67}, "Rh2": {"Vzz_1e21_V_per_m2": null}, "Rh3": {"Vzz_1e21_V_per_m2": -0.71, "asymmetry": 0.41}, "Pt1": {"Vzz_1e21_V_per_m2": 1.58, "asymmetry": 0.49, "Vzz_axis": "along b"}, "Pt2": {"Vzz_1e21_V_per_m2": 1.46, "asymmetry": 0.56, "Vzz_axis": "at 47° to its shortest bond (to Rh)"}}}, "ground_state": {"method": "r²SCAN", "program": "dft", "energy_above_hull_meV_per_atom": 37, "magnetic_order": "antiferromagnetic"}, "notes_on_the_results": {"notes": ["In 10²¹ V/m², Vzz comes out as +0.35 (asymmetry 0.94) at Rh2. That isn't given as a value, since it changes much with the k-points.", "At Pt1, a coarser mesh of k-points changes the gradient by 7%.", "At Pt2, a coarser mesh of k-points changes the gradient by 14%.", "By Löwdin's projections in the DFT code, Pt1's d orbitals hold 8.90 electrons, and dxy + dx²−y² − (dxz + dyz)/2 − dz² is −0.01, with z along the axis of Vzz; Pt2's d orbitals hold 8.90 electrons, and dxy + dx²−y² − (dxz + dyz)/2 − dz² is −0.01, with z along the axis of Vzz. These counts move charge from anions to cations, so they compare only between sites with like neighbours, and to about 0.03 electron. A positive imbalance makes Vzz more positive, but uneven p orbitals, which aren't counted, often outweigh it.", "The gradient at Pt1 and Pt2 is what is left of large parts that cancel.", "At Mn, Rh1 and Rh3, a coarser mesh of k-points may change the gradient by up to a quarter, or by 0.04 × 10²¹ V/m² where it is small.", "We haven't compared a gradient at Pt1 and Pt2 with measurement, so the known error doesn't cover it.", "Where the asymmetry is near 1, Vzz's sign and axis say little."]}, "run_times": {"this_property": ["r²SCAN single point with electric field gradients (24 atoms, 528 k-points, spin-polarised): 3.6 min on 16 vCPUs (Intel Xeon).", "r²SCAN single point with electric field gradients on a coarser k-mesh as a check (24 atoms, 270 k-points, spin-polarised): 78 s on 16 vCPUs (Intel Xeon).", "r²SCAN single point (24 atoms, 270 k-points, spin-polarised): 3.2 min on 16 vCPUs (Intel Xeon).", "Together these used 2.2 vCPU-hours."]}}